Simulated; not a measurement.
{"series": "Capture at the levels of S_O in rock-salt MgO", "what_changes": "the charge", "about": "These values are gathered from the members' own records, and the series may have further members that aren't given here. A pair of members is compared in the methods that have both. The methods disagree on it if two put it in opposite orders, each by more than any stated margin, and it's otherwise too close to tell if one is within that margin. Signs are counted likewise. A percentage is null where the mean size is within the margin. Agreement between methods doesn't show that they're right.", "quantities": [{"quantity": "the level above the valence band, in eV", "methods_and_checks": ["DFT, in supercells of 120 to 224 sites, with the screened hybrid HSE06, r²SCAN with 1/ε∞ of exact exchange (DD-r²SCAN), the middle-range hybrid HISS and plain r²SCAN. Each has its own band edges and its own curves, along the line between the two charges' minima. A small v is a vacancy. HSE06's levels passed their lab check, missing 55 measured ones, mostly in Si, Ge and GaN, by 0.13 eV on average (10% of the gap), while HISS's and r²SCAN's failed it. HSE06's differences within a host missed by 0.14 eV, nearly their own mean size, its only three in oxides were about 0.4 eV too shallow, and no gate oxide or silicon nitride was checked."], "members": [{"member": "(+4/+3)", "note": "+3 is never the stable charge. Its own record has further notes. It's outside the gap in r²SCAN.", "HSE06": 1.19, "DD-r²SCAN": 2.33, "HISS": 1.97, "r²SCAN": -0.26}, {"member": "(+2/+1)", "note": "Its own record has further notes. It's outside the gap in r²SCAN.", "HSE06": 0.46, "DD-r²SCAN": 1.47, "HISS": 1.13, "r²SCAN": -0.72}, {"member": "(+1/0)", "note": "Its own record has further notes.", "HSE06": 0.6, "DD-r²SCAN": 1.49, "r²SCAN": 0.11}]}, {"quantity": "the mean of the two charges' relaxation energies, in eV", "methods_and_checks": ["DFT, in supercells of 120 to 224 sites, with the screened hybrid HSE06, r²SCAN with 1/ε∞ of exact exchange (DD-r²SCAN), the middle-range hybrid HISS and plain r²SCAN. Each has its own band edges and its own curves, along the line between the two charges' minima. A small v is a vacancy. These missed their lab check: 20 in HSE06, mostly in GaN, were too large by 0.17 eV on average (53% of their mean), as an offset and not a factor, though changes within a host were good to 28%."], "members": [{"member": "(+4/+3)", "note": "+3 is never the stable charge. Its own record has further notes. HSE06's and r²SCAN's rest on an extended curve.", "HSE06": 3.12, "DD-r²SCAN": 3.51, "HISS": 3.53}, {"member": "(+2/+1)", "note": "Its own record has further notes. HSE06's and r²SCAN's rest on an extended curve.", "HSE06": 2.55, "DD-r²SCAN": 2.95, "HISS": 3.01}, {"member": "(+1/0)", "note": "Its own record has further notes. r²SCAN's rests on an extended curve.", "DD-r²SCAN": 1.08, "HISS": 1.09, "r²SCAN": 0.72}]}, {"quantity": "the classical barrier to capturing an electron, in eV, where the level is in the gap and the curves give one under 2.5", "methods_and_checks": ["DFT, in supercells of 120 to 224 sites, with the screened hybrid HSE06, r²SCAN with 1/ε∞ of exact exchange (DD-r²SCAN), the middle-range hybrid HISS and plain r²SCAN. Each has its own band edges and its own curves, along the line between the two charges' minima. A small v is a vacancy. These missed their lab check: half of 16 in HSE06 were 0.12 to 2.3 eV where the measured activation energy is under 0.09, so a high one doesn't show that the real capture is slow."], "members": [{"member": "(+4/+3)", "note": "+3 is never the stable charge. Its own record has further notes. HSE06's, DD-r²SCAN's and HISS's rest on an extended curve."}, {"member": "(+2/+1)", "note": "Its own record has further notes."}, {"member": "(+1/0)", "note": "Its own record has further notes. HSE06's is over 2.5."}]}, {"quantity": "the classical barrier to capturing a hole, in eV, where the level is in the gap and the curves give one under 2.5", "methods_and_checks": ["DFT, in supercells of 120 to 224 sites, with the screened hybrid HSE06, r²SCAN with 1/ε∞ of exact exchange (DD-r²SCAN), the middle-range hybrid HISS and plain r²SCAN. Each has its own band edges and its own curves, along the line between the two charges' minima. A small v is a vacancy. These missed their lab check: half of 16 in HSE06 were 0.12 to 2.3 eV where the measured activation energy is under 0.09, so a high one doesn't show that the real capture is slow."], "members": [{"member": "(+4/+3)", "note": "+3 is never the stable charge. Its own record has further notes."}, {"member": "(+2/+1)", "note": "Its own record has further notes."}, {"member": "(+1/0)", "note": "Its own record has further notes. HSE06's, DD-r²SCAN's, HISS's and r²SCAN's rest on an extended curve.", "HSE06": 0.02, "DD-r²SCAN": 0.06, "HISS": 0.0}]}]}